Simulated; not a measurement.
{"formula": "Pd6BiSe2", "space_group": "I4mm", "property": "electric field gradients and quadrupole couplings", "method": {"name": "r²SCAN", "program": "dft", "known_error": "In our tests on 74 crystals, 83 quadrupole couplings of various elements lay typically 10% from the measured ones, and within 25% four times in five, though small ones can be far off."}, "notes": ["The gradients are for atoms at rest. Vzz is the tensor's principal value of largest size. A coupling is the size of eQVzz/h, for the isotope's tabulated quadrupole moment Q (Stone, IAEA, INDC(NDS)-0833, 2021, and for Bi arXiv:2503.19488). A site's number counts its element's sites in the structure's order. The gradients are calculated with harder PAW data than usual, which can change the gradients at elements other than Bi by about a tenth.", "Spin–orbit coupling is left out, which can move the gradients at and beside Bi. In our tests it moved some heavy elements' by next to nothing, and Bi's in Bi₂Se₃ by over half."], "caution": "Some of these results are doubtful; see the notes after them.", "values": {"sites": {"Pd1": {"Vzz_1e21_V_per_m2": null}, "Pd2": {"Vzz_1e21_V_per_m2": null}, "Pd3": {"Vzz_1e21_V_per_m2": null}, "Pd4": {"Vzz_1e21_V_per_m2": null}, "Bi": {"Vzz_1e21_V_per_m2": 7.51, "asymmetry": 0.0, "Vzz_axis": "along c", "isotope": "209Bi", "quadrupole_coupling_size_MHz": 76.7, "highest_NQR_line_MHz": 12.8}, "Se1": {"Vzz_1e21_V_per_m2": 3.88, "asymmetry": 0.0}, "Se2": {"Vzz_1e21_V_per_m2": -2.95, "asymmetry": 0.0}}}, "structure": {"cell": {"a": 4.089, "c": 19.923}, "sites": [["Pd", "2a", 0, 0, 0], ["Pd", "2a", 0, 0, 0.2964], ["Pd", "4b", 0, 0.5, 0.1036], ["Pd", "4b", 0, 0.5, 0.3963], ["Bi", "2a", 0, 0, 0.4993], ["Se", "2a", 0, 0, 0.1752], ["Se", "2a", 0, 0, 0.8186]], "relaxed_in": "r²SCAN", "starting_structure": "a calculated one, made by putting other elements into a structure from the Materials Project or the Crystallography Open Database and relaxing it with the learned potential PET-OMat"}, "ground_state": {"method": "r²SCAN", "program": "dft", "energy_above_hull_meV_per_atom": 61, "magnetic_order": "none"}, "notes_on_the_results": {"notes": ["In 10²¹ V/m², Vzz comes out as −4.6 (asymmetry 0.00) at Pd1, −4.27 (asymmetry 0.00) at Pd2, +3.88 (asymmetry 0.19) at Pd3 and +4.26 (asymmetry 0.32) at Pd4. That isn't given as a value, since it's what is left of large parts that cancel, on which our codes have disagreed.", "By Löwdin's projections, Bi's p orbital along the axis of Vzz holds 1.03 electrons, and the two across it 1.04 each on average. These counts move charge from anions to cations, so they compare only between sites with like neighbours, and to about 0.03 electron. In our tests an imbalance of under 0.2 electron followed the gradient poorly.", "At Se1 and Se2, a coarser mesh of k-points may change the gradient by up to a quarter, or by 0.04 × 10²¹ V/m² where it is small."]}, "run_times": {"this_property": ["r²SCAN single point with electric field gradients (9 atoms, 2,352 k-points, 800 eV cutoff): 57 s on 16 vCPUs (AMD EPYC).", "r²SCAN single point with electric field gradients (9 atoms, 1,152 k-points, 800 eV cutoff): 2.4 min on 4 vCPUs (AMD EPYC).", "r²SCAN single point (9 atoms, 576 k-points): 39 s on 4 vCPUs (AMD EPYC).", "Together these used 27 vCPU-minutes."]}}